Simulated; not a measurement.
{"material": "amorphous Al₀.₉In₀.₁O₁.₂₉N₀.₁₄ on GaN", "family": "amorphous insulators on GaN and silicon carbide", "design": {"channel": "GaN", "host": "Al", "guest": "In", "share": 0.1, "nitrogen": 0.1}, "what": "one cell of amorphous Al₀.₉In₀.₁O₁.₂₉N₀.₁₄", "formula": "Al46In5N7O66", "method": "Quenched from the melt with the learned potential PET-MAD, which also gave the vibrations, and relaxed with its cell in r²SCAN (our DFT code). The gap with vibrations is from one snapshot, so its difference from the gap at rest is noisy. A gap is at Γ. It passes over one filled level for every 20 anions, and up to as many empty ones that are spread over fewer than ten atoms. The optical permittivity is from r²SCAN in VASP.", "check_against_measurements": {"summary": "Barriers for holes were compared with 18 photoemission values from three groups, mostly of simple oxides on GaN. A change of insulator within one group's values was 0.63 eV off, against 1.03 eV for predicting no change, but among the metal oxides alone it was hardly better than predicting no change. Barriers for electrons failed the same check (1.6 eV off, no better than no change), and oxynitrides, the interface's own dipole and the other properties are unchecked.", "properties": {"barrier for holes": {"bar": "missed, with an error in a change of 0.63 eV, where 0.5 was allowed and predicting no change gives 1.03", "least_change_taken_as_resolved": "0.65 eV"}}, "failed": {"barrier for electrons": "an error in a change of 1.63 eV, against a bar of 0.50 and 1.60 for predicting no change"}}, "known_limit": "Against 12 measured cases on GaN and SiC, ten of this method's conduction edges were within about 0.8 eV, as often high as low. MgO's was about 3 eV too low, and that of an oxide of Al and Ti 1.5 eV too high. So a change in the barrier for electrons between insulators was no better than predicting none.", "caveats": ["By our own rule, a cell is partly crystallised if its cations' strongest Bragg peak is over half a perfect crystal's. Glassy ones have 0.15 to 0.4 of it, and some lie between.", "The hybrid's gaps of these glasses can miss those of real films by about 2 eV either way. Silica's is 9.9 eV against a measured 8.9 (Afanas'ev and Stesmans, 2000), and MgO's barriers on GaN are 2.3 eV for holes and 0.1 for electrons, against a measured 1.2 and 2.8 (Supardan and colleagues, 2019)."], "quench_ps": 14.7, "partly_crystallised": false, "gap_ev": {"r2scan": 3.144, "hse06": 4.113, "dielectric_dependent_pbe0": 5.728, "dielectric_dependent_pbe0_with_vibrations": 5.371}, "cations": {"Al": {"anions_around": 4.304, "median_bond_angstrom": 1.801}, "In": {"anions_around": 4.6, "median_bond_angstrom": 2.163}}, "largest_force_left_ev_angstrom": 0.049, "structure_from_learned_potential": {"lattice_angstrom": [[11.487, 0.0, 0.0], [0.0, 11.487, 0.0], [0.0, 0.0, 11.487]], "sites_fractional": [["O", 0.7425, 0.9457, 0.7381], ["O", 0.1029, 0.5899, 0.1901], ["Al", 0.7735, 0.4487, 0.9928], ["O", 0.933, 0.193, 0.0765], ["Al", 0.0142, 0.6738, 0.1038], ["O", 0.2342, 0.3675, 0.6346], ["O", 0.0687, 0.8127, 0.0523], ["Al", 0.8952, 0.3535, 0.7679], ["Al", 0.8478, 0.6376, 0.8803], ["O", 0.9691, 0.6723, 0.4103], ["O", 0.8113, 0.3049, 0.4006], ["O", 0.1352, 0.8065, 0.55], ["Al", 0.8187, 0.4527, 0.4333], ["Al", 0.2851, 0.9015, 0.8218], ["O", 0.3432, 0.2531, 0.2213], ["Al", 0.3739, 0.3832, 0.7075], ["O", 0.5616, 0.7714, 0.7849], ["In", 0.5745, 0.5228, 0.3932], ["O", 0.3356, 0.7578, 0.8402], ["Al", 0.3446, 0.1217, 0.317], ["O", 0.8904, 0.979, 0.2179], ["O", 0.8505, 0.4705, 0.8596], ["O", 0.5174, 0.1518, 0.036], ["Al", 0.1256, 0.5199, 0.9654], ["O", 0.5024, 0.5644, 0.0551], ["O", 0.9714, 0.4431, 0.4201], ["Al", 0.1265, 0.9125, 0.6598], ["O", 0.2947, 0.7638, 0.21], ["N", 0.7792, 0.1278, 0.8839], ["N", 0.496, 0.8058, 0.0266], ["O", 0.2781, 0.9438, 0.6702], ["Al", 0.2363, 0.6279, 0.2528], ["Al", 0.4387, 0.1282, 0.756], ["O", 0.6331, 0.2223, 0.521], ["O", 0.7623, 0.8084, 0.36], ["O", 0.3494, 0.2532, 0.7987], ["Al", 0.6378, 0.1856, 0.9328], ["Al", 0.8419, 0.6853, 0.3075], ["O", 0.2041, 0.6498, 0.3983], ["O", 0.5852, 0.164, 0.784], ["Al", 0.831, 0.9488, 0.3589], ["O", 0.8667, 0.4287, 0.1062], ["Al", 0.3837, 0.2295, 0.0738], ["In", 0.1797, 0.2831, 0.8868], ["O", 0.2548, 0.1695, 0.0074], ["O", 0.9428, 0.9259, 0.4646], ["Al", 0.9847, 0.3366, 0.1162], ["O", 0.2572, 0.5876, 0.0171], ["Al", 0.3652, 0.9842, 0.5503], ["O", 0.3888, 0.37, 0.0156], ["Al", 0.6451, 0.3413, 0.6176], ["O", 0.9512, 0.9943, 0.9267], ["Al", 0.236, 0.6851, 0.5464], ["Al", 0.1171, 0.4629, 0.6818], ["O", 0.8329, 0.1232, 0.5918], ["O", 0.4228, 0.1167, 0.6024], ["O", 0.653, 0.9481, 0.9559], ["N", 0.52, 0.6888, 0.3715], ["O", 0.1632, 0.4632, 0.8274], ["Al", 0.719, 0.6074, 0.617], ["Al", 0.9704, 0.1187, 0.212], ["O", 0.1052, 0.3831, 0.0324], ["O", 0.1946, 0.4171, 0.4009], ["O", 0.765, 0.5558, 0.3376], ["O", 0.0254, 0.2678, 0.249], ["Al", 0.3663, 0.5026, 0.0852], ["Al", 0.7425, 0.131, 0.7253], ["O", 0.0621, 0.2228, 0.4979], ["N", 0.4403, 0.5162, 0.7715], ["O", 0.088, 0.0312, 0.1501], ["Al", 0.6239, 0.7743, 0.2905], ["In", 0.318, 0.7628, 0.0262], ["O", 0.5677, 0.9157, 0.2685], ["Al", 0.9251, 0.1455, 0.9331], ["Al", 0.0115, 0.8891, 0.1792], ["Al", 0.9699, 0.2862, 0.3896], ["N", 0.6996, 0.4746, 0.5454], ["O", 0.9162, 0.1242, 0.3773], ["O", 0.1201, 0.8555, 0.8015], ["O", 0.9967, 0.251, 0.8454], ["In", 0.5022, 0.9731, 0.1112], ["O", 0.7161, 0.5985, 0.9683], ["O", 0.7862, 0.6722, 0.7347], ["Al", 0.0843, 0.5468, 0.4304], ["Al", 0.2218, 0.037, 0.0757], ["O", 0.4278, 0.9873, 0.8301], ["Al", 0.6938, 0.805, 0.7111], ["Al", 0.1926, 0.2992, 0.5027], ["O", 0.2933, 0.9867, 0.4117], ["O", 0.0545, 0.0375, 0.6448], ["O", 0.6465, 0.735, 0.5798], ["Al", 0.7931, 0.9572, 0.8905], ["O", 0.7576, 0.2972, 0.7145], ["N", 0.3307, 0.0147, 0.1906], ["O", 0.6852, 0.7047, 0.1747], ["O", 0.6595, 0.3433, 0.965], ["O", 0.4882, 0.3387, 0.6178], ["O", 0.2509, 0.93, 0.9718], ["O", 0.9789, 0.414, 0.6621], ["O", 0.1318, 0.5765, 0.5844], ["Al", 0.764, 0.1702, 0.4589], ["Al", 0.5313, 0.8821, 0.8886], ["Al", 0.6043, 0.6808, 0.0537], ["O", 0.108, 0.8634, 0.3027], ["Al", 0.475, 0.2352, 0.4915], ["O", 0.4886, 0.1236, 0.3738], ["O", 0.7126, 0.0352, 0.4051], ["O", 0.3312, 0.5042, 0.2323], ["O", 0.8693, 0.7968, 0.8978], ["N", 0.3804, 0.7028, 0.5996], ["O", 0.4985, 0.9112, 0.5067], ["O", 0.4725, 0.3759, 0.3895], ["Al", 0.5005, 0.7533, 0.5126], ["Al", 0.3289, 0.3737, 0.3242], ["O", 0.3117, 0.2314, 0.4351], ["In", 0.5265, 0.4515, 0.9094], ["Al", 0.0153, 0.8566, 0.9127], ["Al", 0.9731, 0.0803, 0.5291], ["Al", 0.0384, 0.8096, 0.4316], ["Al", 0.2605, 0.8983, 0.284], ["Al", 0.4263, 0.6751, 0.7482], ["Al", 0.5668, 0.9974, 0.3959], ["O", 0.921, 0.7492, 0.1934], ["O", 0.998, 0.612, 0.9623]]}, "structure_after_r2scan": {"lattice_angstrom": [[11.251, -0.054, 0.032], [-0.054, 11.347, 0.101], [0.032, 0.101, 11.851]], "sites_fractional": [["O", 0.7467, 0.9493, 0.7401], ["O", 0.1018, 0.5877, 0.2028], ["Al", 0.7716, 0.448, 0.9924], ["O", 0.9323, 0.1936, 0.0757], ["Al", 0.0154, 0.6658, 0.1082], ["O", 0.2327, 0.3654, 0.6314], ["O", 0.0698, 0.8093, 0.0564], ["Al", 0.8937, 0.3539, 0.7716], ["Al", 0.8471, 0.6391, 0.882], ["O", 0.9714, 0.6724, 0.4124], ["O", 0.8091, 0.3036, 0.401], ["O", 0.1355, 0.8057, 0.5516], ["Al", 0.8207, 0.4514, 0.4369], ["Al", 0.2824, 0.9013, 0.8211], ["O", 0.3463, 0.2553, 0.2213], ["Al", 0.3737, 0.3843, 0.704], ["O", 0.563, 0.7737, 0.7879], ["In", 0.5769, 0.5256, 0.3986], ["O", 0.3346, 0.7567, 0.8422], ["Al", 0.3456, 0.1222, 0.3154], ["O", 0.887, 0.9774, 0.2194], ["O", 0.852, 0.4703, 0.863], ["O", 0.5178, 0.15, 0.0353], ["Al", 0.1226, 0.5208, 0.9536], ["O", 0.4971, 0.5621, 0.049], ["O", 0.9751, 0.44, 0.4198], ["Al", 0.1236, 0.9077, 0.6615], ["O", 0.2957, 0.7651, 0.2071], ["N", 0.7835, 0.1309, 0.8794], ["N", 0.4934, 0.8071, 0.0245], ["O", 0.2775, 0.9416, 0.6708], ["Al", 0.2397, 0.6285, 0.2575], ["Al", 0.4365, 0.1274, 0.75], ["O", 0.6315, 0.222, 0.5254], ["O", 0.7648, 0.8079, 0.3562], ["O", 0.3489, 0.2532, 0.7953], ["Al", 0.6366, 0.1814, 0.9276], ["Al", 0.8467, 0.6832, 0.3123], ["O", 0.2118, 0.6547, 0.3995], ["O", 0.5847, 0.162, 0.782], ["Al", 0.8334, 0.9527, 0.3603], ["O", 0.8657, 0.4316, 0.1038], ["Al", 0.3836, 0.2274, 0.0774], ["In", 0.1857, 0.2852, 0.8897], ["O", 0.2532, 0.1698, 0.0112], ["O", 0.9431, 0.9251, 0.4661], ["Al", 0.9851, 0.3387, 0.1146], ["O", 0.2494, 0.5873, 0.0169], ["Al", 0.3615, 0.9832, 0.5488], ["O", 0.3799, 0.3682, 0.0134], ["Al", 0.645, 0.3419, 0.618], ["O", 0.9565, 0.996, 0.9319], ["Al", 0.2399, 0.6849, 0.5451], ["Al", 0.1159, 0.4617, 0.6789], ["O", 0.8327, 0.123, 0.5902], ["O", 0.4179, 0.1177, 0.6007], ["O", 0.653, 0.9529, 0.9525], ["N", 0.5198, 0.6931, 0.3804], ["O", 0.162, 0.4667, 0.8209], ["Al", 0.7259, 0.609, 0.6207], ["Al", 0.9692, 0.1178, 0.2087], ["O", 0.105, 0.3855, 0.0272], ["O", 0.2, 0.4204, 0.4008], ["O", 0.7665, 0.5525, 0.3386], ["O", 0.0235, 0.2685, 0.2453], ["Al", 0.359, 0.5, 0.0845], ["Al", 0.7452, 0.1294, 0.7247], ["O", 0.0618, 0.2213, 0.493], ["N", 0.4413, 0.5158, 0.7697], ["O", 0.0867, 0.0285, 0.1501], ["Al", 0.6229, 0.7739, 0.2906], ["In", 0.3121, 0.763, 0.0252], ["O", 0.5669, 0.9175, 0.268], ["Al", 0.9284, 0.1481, 0.9356], ["Al", 0.0089, 0.8847, 0.1807], ["Al", 0.9696, 0.2829, 0.384], ["N", 0.7028, 0.4782, 0.547], ["O", 0.9164, 0.1206, 0.3749], ["O", 0.1171, 0.854, 0.8026], ["O", 0.0016, 0.2537, 0.8469], ["In", 0.5043, 0.9701, 0.1109], ["O", 0.7154, 0.6002, 0.97], ["O", 0.7899, 0.6719, 0.7382], ["Al", 0.0885, 0.5471, 0.4294], ["Al", 0.2212, 0.0341, 0.0753], ["O", 0.4252, 0.9878, 0.8277], ["Al", 0.6974, 0.8064, 0.7151], ["Al", 0.1938, 0.3008, 0.5012], ["O", 0.2941, 0.9839, 0.4091], ["O", 0.0533, 0.0347, 0.6421], ["O", 0.6527, 0.7393, 0.5858], ["Al", 0.7966, 0.9595, 0.8893], ["O", 0.7571, 0.2979, 0.7137], ["N", 0.3314, 0.0163, 0.1902], ["O", 0.6737, 0.7018, 0.1762], ["O", 0.6567, 0.3413, 0.9622], ["O", 0.4855, 0.342, 0.6125], ["O", 0.2469, 0.9321, 0.9684], ["O", 0.9733, 0.4164, 0.6637], ["O", 0.1333, 0.5735, 0.5791], ["Al", 0.7609, 0.1688, 0.4626], ["Al", 0.5296, 0.8835, 0.8887], ["Al", 0.6008, 0.6799, 0.0543], ["O", 0.106, 0.8626, 0.3034], ["Al", 0.4738, 0.2362, 0.4902], ["O", 0.4902, 0.1265, 0.3738], ["O", 0.7114, 0.0339, 0.4079], ["O", 0.334, 0.5047, 0.2297], ["O", 0.8686, 0.7996, 0.8981], ["N", 0.3834, 0.7041, 0.6042], ["O", 0.4983, 0.9138, 0.5065], ["O", 0.4762, 0.3756, 0.3888], ["Al", 0.5058, 0.7553, 0.5177], ["Al", 0.3327, 0.3741, 0.3229], ["O", 0.3107, 0.2309, 0.431], ["In", 0.5207, 0.4503, 0.9086], ["Al", 0.0184, 0.8562, 0.9189], ["Al", 0.974, 0.0791, 0.528], ["Al", 0.0416, 0.8111, 0.4336], ["Al", 0.2621, 0.8969, 0.2834], ["Al", 0.4259, 0.6769, 0.7499], ["Al", 0.5642, 0.9962, 0.3929], ["O", 0.9194, 0.7432, 0.1933], ["O", 0.9971, 0.6147, 0.9657]]}, "run_times": ["r²SCAN and HSE06 on the channel's crystal in our DFT code (4 atoms): 11 s on 16 vCPUs (Intel Xeon).", "melt, quench and vibrations of the glass with PET-MAD, 6 runs (124 atoms): 2,678 to 4,357 s each on 4 vCPUs (AMD EPYC).", "r²SCAN relaxation of the glass in our DFT code, 6 runs (124 atoms): 111 to 224 s each on 16 vCPUs (AMD EPYC, Intel Xeon).", "levels of the glass in our DFT code, once with HSE06 and twice with dielectric-dependent PBE0, 6 runs (124 atoms): 157 to 560 s each on 16 vCPUs (AMD EPYC, Intel Xeon).", "melt and quench of the insulator on the channel with PET-MAD, 10 runs (308 atoms): 1,032 to 2,370 s each on 16 vCPUs (AMD EPYC, Intel Xeon).", "r²SCAN relaxation of the stack in our DFT code, 10 runs (398 atoms): 231 to 780 s each on 16 vCPUs (AMD EPYC, Intel Xeon)."]}